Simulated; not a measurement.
{"material": "amorphous In₅₆Zn₂₃Sn₂₁ oxide", "family": "amorphous oxide semiconductors", "design": {"base": "In", "second": "Zn", "second_percent": 23, "third": "Sn", "third_percent": 21, "fourth": null, "fourth_percent": 0}, "nominal_atomic_percent": {"In": 22.49, "O": 59.84, "Sn": 8.43, "Zn": 9.24}, "method": "One cell of this glass, which learned potentials quenched from the melt and DFT then relaxed. One cell's values scatter about the glass's. Springs kept the hot anions from pairing. So fast a quench leaves more disorder than a real glass has, and the composition may really crystallise or unmix. VASP then calculated the cells in r²SCAN+rVV10 at one k-point, without spin. A cell counts as relaxed if no force is over 0.15 eV/Å. A learned potential proposes how the ions follow a strain or a field, and directions in which it slides are pinned. That can leave one cell's modulus a fifth too high. The moduli are Voigt's averages, an upper bound. Neighbours are counted within 1.32 times the cation's usual distance to its three nearest anions, and their means are over the cations. The mean bond length averages each kind of bond's median. The formation energy is from the elements' crystals and molecules, whose runs had their own cutoff and k-meshes, with no correction. The electrons' responses are plain r²SCAN's. ε∞ is from our DFT code, by perturbation theory on a 3×3×3 mesh, with the cells as VASP had relaxed them. The ions' part of κ is VASP's, with Born charges from a finite field at one k-point. The spectrum is VASP's, of independent electrons on a 3×3×3 mesh, with the empty bands raised by HSE06's shift. Tauc's line is fitted where α is 30,000 to 200,000 per cm, and no gap is given where it ends well below the cells' lowest transitions. The index is at 633 nm, from our DFT code's ε∞, with that spectrum's dispersion.", "check_against_measurements": {"summary": "Against measurements on dense films and bulk glasses of oxides and oxynitrides, this method's mean error, and its root-mean-square error in a change, were: density 1% low and 5% (45 cases); Young's modulus 18% low and 21% (29 cases); index 1% high and 3% (34 cases); dielectric constant κ 3% low and 37% (76 cases); Tauc gap 13% low and 23% (31 cases, and 1 with no value). Over amorphous materials of all sorts, they were 1% high and 2% for 50 bond lengths, and 1% high and 13% for 53 coordination numbers. No formation energy or thermal conductivity was compared. Those cases had ε∞ from VASP's finite field at one k-point, so the index and κ with our DFT code's ε∞ haven't been compared with measurements.", "properties": {"density": {"bar": "met", "least_change_taken_as_resolved": "12%"}, "Young's modulus": {"bar": "missed, with an error in a change of 21% (23% among films), against a bar of 11% and 64% for predicting no change", "least_change_taken_as_resolved": "26%"}, "refractive index": {"bar": "missed, with an error in a change of 4.1% among films, against a bar of 3.5% and 19% for predicting no change", "least_change_taken_as_resolved": "7%"}, "dielectric constant κ": {"bar": "missed, with an error in a change of 37% (45% among films), against a bar of 15% and 90% for predicting no change", "least_change_taken_as_resolved": "57%"}, "mean bond length": {"bar": "missed, with an error in a change of 2.7% among films, against a bar of 2% and 22% for predicting no change", "least_change_taken_as_resolved": "4%"}, "mean coordination number": {"bar": "missed, with an error in a change of 13% (15% among films), against a bar of 10% and 69% for predicting no change", "least_change_taken_as_resolved": "17%"}}}, "atoms_in_the_cell": {"In": 22, "O": 60, "Sn": 9, "Zn": 9}, "density_g_per_cm3": 6.699, "youngs_modulus_gpa": 103.066, "mean_coordination": 5.375, "mean_bond_length_angstrom": 2.106, "formation_energy_ev_per_atom": -1.741, "static_dielectric_constant": 16.605, "refractive_index": 2.209, "bulk_modulus_gpa": 92.455, "shear_modulus_gpa": 39.212, "electronic_dielectric_constant": 4.518, "hse06_gap_between_levels_at_gamma_ev": 2.022, "failures": [], "structure_from_the_learned_potential": {"cubic_cell_side_angstrom": 10.863, "positions_angstrom": {"In": [[4.995, 9.191, 2.596], [8.511, 0.761, 6.376], [3.424, 5.281, 7.997], [8.028, 6.808, 4.048], [6.903, 6.438, 6.856], [3.353, 7.018, 4.83], [5.585, 3.586, 10.519], [9.041, 8.64, 7.569], [5.843, 9.419, 6.103], [2.479, 8.828, 7.981], [8.49, 2.475, 9.432], [7.965, 9.358, 0.439], [2.091, 2.831, 1.048], [0.452, 7.587, 2.719], [0.61, 6.514, 6.679], [5.991, 3.381, 7.309], [3.08, 1.893, 9.004], [10.475, 0.095, 1.149], [10.423, 2.058, 3.958], [6.441, 6.56, 1.399], [8.42, 5.771, 9.778], [1.804, 4.564, 3.801]], "O": [[4.929, 4.972, 1.011], [3.677, 4.944, 4.836], [7.441, 8.059, 5.569], [9.181, 8.888, 9.661], [9.496, 10.63, 4.556], [3.236, 3.178, 2.787], [7.165, 8.498, 2.385], [7.811, 5.09, 0.884], [9.52, 0.778, 10.19], [5.763, 2.864, 5.353], [10.066, 8.827, 1.344], [5.266, 5.286, 6.997], [6.748, 0.053, 4.867], [1.097, 0.839, 5.077], [3.954, 1.967, 0.065], [8.472, 0.163, 1.776], [10.174, 2.185, 7.84], [10.228, 6.259, 10.811], [7.18, 1.751, 7.901], [6.139, 10.076, 10.282], [7.931, 5.248, 5.412], [4.693, 7.817, 0.951], [1.211, 4.833, 7.812], [2.234, 9.512, 6.039], [8.725, 2.307, 5.116], [7.131, 4.224, 9.06], [5.882, 0.274, 2.38], [4.421, 3.486, 8.751], [0.846, 10.089, 10.424], [3.984, 6.54, 9.628], [6.123, 5.973, 3.358], [1.236, 2.181, 9.982], [2.324, 4.609, 10.6], [0.433, 3.659, 4.989], [3.192, 6.074, 2.612], [4.648, 8.552, 4.523], [0.863, 1.341, 2.232], [2.758, 6.972, 6.885], [10.29, 10.404, 7.245], [7.519, 10.058, 7.398], [1.682, 7.659, 0.797], [10.299, 8.034, 5.902], [5.628, 8.044, 7.756], [9.125, 3.063, 2.496], [3.601, 9.315, 9.597], [0.757, 4.335, 1.962], [1.283, 6.57, 4.5], [9.647, 6.302, 2.848], [6.194, 3.01, 2.88], [3.734, 0.646, 4.388], [3.43, 10.339, 1.753], [2.028, 0.196, 8.168], [8.722, 6.583, 7.905], [4.65, 0.075, 7.166], [0.724, 7.818, 8.543], [2.627, 2.469, 6.982], [1.084, 9.38, 3.491], [7.005, 7.403, 10.41], [6.847, 1.999, 0.007], [9.748, 3.877, 10.358]], "Sn": [[4.723, 4.523, 3.125], [5.519, 1.413, 4.023], [9.723, 4.72, 1.468], [2.869, 0.635, 6.206], [0.008, 8.108, 10.413], [0.298, 9.811, 5.327], [5.247, 8.191, 9.719], [0.168, 0.64, 8.881], [3.187, 6.209, 0.614]], "Zn": [[7.696, 2.024, 1.729], [2.229, 0.156, 3.158], [5.187, 0.602, 0.603], [0.72, 3.105, 6.787], [7.951, 10.155, 3.466], [7.526, 3.639, 4.52], [6.224, 0.154, 8.529], [0.632, 4.263, 9.638], [2.569, 9.505, 0.343]]}}, "structure_relaxed_by_dft": {"cubic_cell_side_angstrom": 10.843, "positions_angstrom": {"In": [[4.993, 9.172, 2.596], [8.497, 0.765, 6.376], [3.407, 5.258, 7.98], [8.028, 6.799, 4.048], [6.899, 6.417, 6.854], [3.335, 7.021, 4.833], [5.574, 3.585, 10.503], [9.03, 8.621, 7.549], [5.84, 9.405, 6.106], [2.467, 8.805, 7.959], [8.472, 2.472, 9.411], [7.946, 9.351, 0.436], [2.087, 2.825, 1.041], [0.459, 7.573, 2.713], [0.58, 6.489, 6.661], [5.982, 3.38, 7.284], [3.086, 1.877, 8.984], [10.462, 0.089, 1.156], [10.401, 2.051, 3.948], [6.432, 6.546, 1.402], [8.405, 5.767, 9.755], [1.797, 4.556, 3.8]], "O": [[4.918, 4.962, 1.025], [3.662, 4.94, 4.84], [7.434, 8.046, 5.568], [9.15, 8.852, 9.641], [9.481, 10.618, 4.539], [3.232, 3.167, 2.787], [7.157, 8.482, 2.385], [7.794, 5.073, 0.884], [9.492, 0.765, 10.173], [5.734, 2.876, 5.33], [10.042, 8.804, 1.345], [5.246, 5.285, 6.976], [6.737, 0.06, 4.872], [1.09, 0.85, 5.08], [3.94, 1.972, 0.072], [8.463, 0.163, 1.773], [10.133, 2.172, 7.822], [10.219, 6.235, 10.785], [7.165, 1.754, 7.88], [6.117, 10.052, 10.279], [7.923, 5.232, 5.406], [4.682, 7.802, 0.951], [1.192, 4.817, 7.798], [2.236, 9.487, 6.011], [8.707, 2.304, 5.109], [7.119, 4.233, 9.031], [5.888, 0.272, 2.381], [4.42, 3.472, 8.732], [0.846, 10.065, 10.404], [3.984, 6.518, 9.606], [6.117, 5.968, 3.365], [1.236, 2.169, 9.955], [2.329, 4.596, 10.569], [0.413, 3.663, 4.982], [3.176, 6.077, 2.614], [4.644, 8.545, 4.522], [0.866, 1.348, 2.223], [2.729, 6.95, 6.877], [10.283, 10.378, 7.232], [7.51, 10.042, 7.404], [1.679, 7.64, 0.789], [10.269, 8.019, 5.862], [5.621, 8.021, 7.741], [9.106, 3.059, 2.502], [3.593, 9.295, 9.57], [0.763, 4.325, 1.955], [1.266, 6.56, 4.492], [9.631, 6.286, 2.837], [6.197, 3.01, 2.863], [3.73, 0.648, 4.381], [3.446, 10.332, 1.738], [2.023, 0.193, 8.145], [8.746, 6.553, 7.872], [4.637, 0.09, 7.168], [0.699, 7.814, 8.511], [2.62, 2.479, 6.967], [1.083, 9.38, 3.463], [6.994, 7.382, 10.385], [6.833, 1.993, 10.832], [9.733, 3.853, 10.354]], "Sn": [[4.722, 4.511, 3.147], [5.515, 1.414, 4.014], [9.707, 4.707, 1.465], [2.86, 0.641, 6.194], [0.004, 8.089, 10.391], [0.301, 9.793, 5.308], [5.237, 8.171, 9.701], [0.167, 0.634, 8.869], [3.183, 6.194, 0.613]], "Zn": [[7.678, 2.009, 1.718], [2.236, 0.17, 3.141], [5.148, 0.594, 0.617], [0.704, 3.092, 6.776], [7.935, 10.131, 3.462], [7.532, 3.639, 4.473], [6.216, 0.164, 8.538], [0.626, 4.252, 9.619], [2.569, 9.483, 0.343]]}}, "run_times": ["r²SCAN response to a field in our DFT code, 4 runs (97 to 100 atoms): 27 to 34 s each on one H100."]}